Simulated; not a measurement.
{"material": "amorphous Ta₀.₉Be₀.₁O₂.₃₅ on GaN", "family": "amorphous insulators on GaN and silicon carbide", "design": {"channel": "GaN", "host": "Ta", "guest": "Be", "share": 0.1, "nitrogen": 0}, "what": "one periodic stack of amorphous Ta₀.₉Be₀.₁O₂.₃₅ and GaN(0001), with two interfaces", "formula": "Be3Ga120Ta28H18N120O82", "method": "Quenched from the melt with the learned potential PET-MAD, and partly relaxed in r²SCAN with the channel's inner planes held. The barriers use this stack's line-up, HSE06 edges for the channel, and dielectric-dependent PBE0 edges for the vibrating glass. The channel is two mirrored halves, whose backs are capped with hydrogen and face each other across a gap.", "check_against_measurements": {"summary": "Barriers for holes were compared with 18 photoemission values from three groups, mostly of simple oxides on GaN. A change of insulator within one group's values was 0.63 eV off, against 1.03 eV for predicting no change, but among the metal oxides alone it was hardly better than predicting no change. Barriers for electrons failed the same check (1.6 eV off, no better than no change), and oxynitrides, the interface's own dipole and the other properties are unchecked.", "properties": {"barrier for holes": {"bar": "missed, with an error in a change of 0.63 eV, where 0.5 was allowed and predicting no change gives 1.03", "least_change_taken_as_resolved": "0.65 eV"}}, "failed": {"barrier for electrons": "an error in a change of 1.63 eV, against a bar of 0.50 and 1.60 for predicting no change"}}, "known_limit": "Against 12 measured cases on GaN and SiC, ten of this method's conduction edges were within about 0.8 eV, as often high as low. MgO's was about 3 eV too low, and that of an oxide of Al and Ti 1.5 eV too high. So a change in the barrier for electrons between insulators was no better than predicting none.", "caveats": ["By our own rule, a cell is partly crystallised if its cations' strongest Bragg peak is over half a perfect crystal's. Glassy ones have 0.15 to 0.4 of it, and some lie between.", "The hybrid's gaps of these glasses can miss those of real films by about 2 eV either way. Silica's is 9.9 eV against a measured 8.9 (Afanas'ev and Stesmans, 2000), and MgO's barriers on GaN are 2.3 eV for holes and 0.1 for electrons, against a measured 1.2 and 2.8 (Supardan and colleagues, 2019)."], "against_photoemission": "This very pair wasn't compared. In the check's Ta₂O₅ on GaN, the insulator's conduction edge over the channel's valence edge is 0.78 eV above one group's measured value, and the barrier for holes is 0.44 eV above one group's measured value. This design may miss by another amount.", "quench_ps": 13.8, "partly_crystallised": false, "strongest_bragg_peak_of_the_cations": 0.22, "barriers_ev": {"electrons": 1.546, "holes": 0.765}, "r2scan_gap_at_one_k_point_ev": 2.28, "largest_force_left_ev_angstrom": 0.077, "structure_from_learned_potential": {"lattice_angstrom": [[9.567, 5.524, 0.0], [-9.567, 5.524, 0.0], [0.0, 0.0, 45.699]], "sites_fractional": [["Ga", 0.0056, 0.5065, 0.6144], ["Ga", 0.1709, 0.8377, 0.6145], ["Ga", 0.0035, 0.0067, 0.6142], ["Ga", 0.1697, 0.3371, 0.6132], ["Ga", 0.3403, 0.6732, 0.6129], ["Ga", 0.3281, 0.165, 0.6135], ["Ga", 0.5027, 0.5072, 0.6151], ["Ga", 0.6726, 0.8395, 0.6147], ["Ga", 0.5013, 0.0042, 0.6148], ["Ga", 0.6676, 0.3359, 0.607], ["Ga", 0.8345, 0.6735, 0.611], ["Ga", 0.842, 0.1734, 0.6163], ["N", 0.1717, 0.672, 0.6002], ["N", 0.3356, 0.0014, 0.5993], ["N", 0.1669, 0.17, 0.5987], ["N", 0.336, 0.5034, 0.5997], ["N", 0.508, 0.8428, 0.5999], ["N", 0.4991, 0.3358, 0.6012], ["N", 0.6681, 0.6713, 0.5991], ["N", 0.8359, 0.0061, 0.6001], ["N", 0.6718, 0.17, 0.6012], ["N", 0.8351, 0.504, 0.5997], ["N", 0.0056, 0.8397, 0.5998], ["N", 0.0028, 0.3407, 0.6001], ["Ga", 0.1678, 0.6678, 0.5573], ["Ga", 0.3334, 0.9995, 0.5571], ["Ga", 0.166, 0.1667, 0.5568], ["Ga", 0.3333, 0.5002, 0.5572], ["Ga", 0.5016, 0.8348, 0.5574], ["Ga", 0.4978, 0.3337, 0.5569], ["Ga", 0.6661, 0.6675, 0.5569], ["Ga", 0.8335, 0.0006, 0.5576], ["Ga", 0.6676, 0.1647, 0.5571], ["Ga", 0.8354, 0.5018, 0.5562], ["Ga", 0.0021, 0.8356, 0.5571], ["Ga", 0.0002, 0.334, 0.5575], ["N", 0.0, 0.5, 0.5431], ["N", 0.1667, 0.8333, 0.5431], ["N", 0.0, 0.0, 0.5431], ["N", 0.1667, 0.3333, 0.5431], ["N", 0.3333, 0.6667, 0.5431], ["N", 0.3333, 0.1667, 0.5431], ["N", 0.5, 0.5, 0.5431], ["N", 0.6667, 0.8333, 0.5431], ["N", 0.5, 0.0, 0.5431], ["N", 0.6667, 0.3333, 0.5431], ["N", 0.8333, 0.6667, 0.5431], ["N", 0.8333, 0.1667, 0.5431], ["Ga", 0.0, 0.5, 0.5003], ["Ga", 0.1667, 0.8333, 0.5003], ["Ga", 0.0, 0.0, 0.5003], ["Ga", 0.1667, 0.3333, 0.5003], ["Ga", 0.3333, 0.6667, 0.5003], ["Ga", 0.3333, 0.1667, 0.5003], ["Ga", 0.5, 0.5, 0.5003], ["Ga", 0.6667, 0.8333, 0.5003], ["Ga", 0.5, 0.0, 0.5003], ["Ga", 0.6667, 0.3333, 0.5003], ["Ga", 0.8333, 0.6667, 0.5003], ["Ga", 0.8333, 0.1667, 0.5003], ["N", 0.1667, 0.6667, 0.4863], ["N", 0.3333, 1.0, 0.4863], ["N", 0.1667, 0.1667, 0.4863], ["N", 0.3333, 0.5, 0.4863], ["N", 0.5, 0.8333, 0.4863], ["N", 0.5, 0.3333, 0.4863], ["N", 0.6667, 0.6667, 0.4863], ["N", 0.8333, 1.0, 0.4863], ["N", 0.6667, 0.1667, 0.4863], ["N", 0.8333, 0.5, 0.4863], ["N", 0.0, 0.8333, 0.4863], ["N", 1.0, 0.3333, 0.4863], ["Ga", 0.1667, 0.6667, 0.4435], ["Ga", 0.3333, 1.0, 0.4435], ["Ga", 0.1667, 0.1667, 0.4435], ["Ga", 0.3333, 0.5, 0.4435], ["Ga", 0.5, 0.8333, 0.4435], ["Ga", 0.5, 0.3333, 0.4435], ["Ga", 0.6667, 0.6667, 0.4435], ["Ga", 0.8333, 1.0, 0.4435], ["Ga", 0.6667, 0.1667, 0.4435], ["Ga", 0.8333, 0.5, 0.4435], ["Ga", 0.0, 0.8333, 0.4435], ["Ga", 1.0, 0.3333, 0.4435], ["N", 0.0, 0.5, 0.4295], ["N", 0.1667, 0.8333, 0.4295], ["N", 0.0, 0.0, 0.4295], ["N", 0.1667, 0.3333, 0.4295], ["N", 0.3333, 0.6667, 0.4295], ["N", 0.3333, 0.1667, 0.4295], ["N", 0.5, 0.5, 0.4295], ["N", 0.6667, 0.8333, 0.4295], ["N", 0.5, 0.0, 0.4295], ["N", 0.6667, 0.3333, 0.4295], ["N", 0.8333, 0.6667, 0.4295], ["N", 0.8333, 0.1667, 0.4295], ["Ga", 0.0, 0.5, 0.3866], ["Ga", 0.1667, 0.8333, 0.3866], ["Ga", 0.0, 0.0, 0.3866], ["Ga", 0.1667, 0.3333, 0.3866], ["Ga", 0.3333, 0.6667, 0.3866], ["Ga", 0.3333, 0.1667, 0.3866], ["Ga", 0.5, 0.5, 0.3866], ["Ga", 0.6667, 0.8333, 0.3866], ["Ga", 0.5, 0.0, 0.3866], ["Ga", 0.6667, 0.3333, 0.3866], ["Ga", 0.8333, 0.6667, 0.3866], ["Ga", 0.8333, 0.1667, 0.3866], ["N", 0.1667, 0.6667, 0.3726], ["N", 0.3333, 1.0, 0.3726], ["N", 0.1667, 0.1667, 0.3726], ["N", 0.3333, 0.5, 0.3726], ["N", 0.5, 0.8333, 0.3726], ["N", 0.5, 0.3333, 0.3726], ["N", 0.6667, 0.6667, 0.3726], ["N", 0.8333, 1.0, 0.3726], ["N", 0.6667, 0.1667, 0.3726], ["N", 0.8333, 0.5, 0.3726], ["N", 0.0, 0.8333, 0.3726], ["N", 1.0, 0.3333, 0.3726], ["H", 0.3333, 1.0, 0.3503], ["H", 0.1667, 0.1667, 0.3503], ["H", 0.3333, 0.5, 0.3503], ["H", 0.5, 0.8333, 0.3503], ["H", 0.6667, 0.6667, 0.3503], ["H", 0.6667, 0.1667, 0.3503], ["H", 0.8333, 0.5, 0.3503], ["H", 0.0, 0.8333, 0.3503], ["H", 1.0, 0.3333, 0.3503], ["Ga", 0.9963, 0.4983, 0.001], ["Ga", 0.1618, 0.8301, 0.9995], ["Ga", 0.0002, 0.9989, 0.9995], ["Ga", 0.1582, 0.3252, 0.9973], ["Ga", 0.3253, 0.6605, 0.9978], ["Ga", 0.3291, 0.1709, 0.0022], ["Ga", 0.4964, 0.4924, 0.9997], ["Ga", 0.6643, 0.8304, 0.0015], ["Ga", 0.4986, 0.9961, 0.0017], ["Ga", 0.6639, 0.3292, 0.0027], ["Ga", 0.8303, 0.6618, 0.0025], ["Ga", 0.8281, 0.1628, 0.9971], ["N", 0.1638, 0.665, 0.0142], ["N", 0.3296, 0.9993, 0.0126], ["N", 0.1594, 0.1654, 0.0157], ["N", 0.3267, 0.4938, 0.0116], ["N", 0.4928, 0.8237, 0.014], ["N", 0.5001, 0.3319, 0.0157], ["N", 0.6624, 0.6621, 0.0149], ["N", 0.8324, 0.9998, 0.0131], ["N", 0.6657, 0.1624, 0.0148], ["N", 0.832, 0.4971, 0.0157], ["N", 0.9974, 0.8312, 0.014], ["N", 0.9942, 0.3297, 0.0127], ["Ga", 0.1667, 0.6665, 0.0566], ["Ga", 0.3326, 0.9999, 0.0564], ["Ga", 0.1652, 0.1671, 0.0572], ["Ga", 0.3319, 0.4988, 0.0554], ["Ga", 0.4986, 0.8309, 0.0567], ["Ga", 0.5003, 0.3339, 0.0576], ["Ga", 0.6658, 0.6658, 0.0571], ["Ga", 0.8341, 0.001, 0.0561], ["Ga", 0.6678, 0.1662, 0.057], ["Ga", 0.8338, 0.4998, 0.0576], ["Ga", 0.0002, 0.8338, 0.0567], ["Ga", 0.9993, 0.3322, 0.0559], ["N", 0.0, 0.5, 0.0708], ["N", 0.1667, 0.8333, 0.0708], ["N", 0.0, 0.0, 0.0708], ["N", 0.1667, 0.3333, 0.0708], ["N", 0.3333, 0.6667, 0.0708], ["N", 0.3333, 0.1667, 0.0708], ["N", 0.5, 0.5, 0.0708], ["N", 0.6667, 0.8333, 0.0708], ["N", 0.5, 0.0, 0.0708], ["N", 0.6667, 0.3333, 0.0708], ["N", 0.8333, 0.6667, 0.0708], ["N", 0.8333, 0.1667, 0.0708], ["Ga", 0.0, 0.5, 0.1137], ["Ga", 0.1667, 0.8333, 0.1137], ["Ga", 0.0, 0.0, 0.1137], ["Ga", 0.1667, 0.3333, 0.1137], ["Ga", 0.3333, 0.6667, 0.1137], ["Ga", 0.3333, 0.1667, 0.1137], ["Ga", 0.5, 0.5, 0.1137], ["Ga", 0.6667, 0.8333, 0.1137], ["Ga", 0.5, 0.0, 0.1137], ["Ga", 0.6667, 0.3333, 0.1137], ["Ga", 0.8333, 0.6667, 0.1137], ["Ga", 0.8333, 0.1667, 0.1137], ["N", 0.1667, 0.6667, 0.1277], ["N", 0.3333, 1.0, 0.1277], ["N", 0.1667, 0.1667, 0.1277], ["N", 0.3333, 0.5, 0.1277], ["N", 0.5, 0.8333, 0.1277], ["N", 0.5, 0.3333, 0.1277], ["N", 0.6667, 0.6667, 0.1277], ["N", 0.8333, 1.0, 0.1277], ["N", 0.6667, 0.1667, 0.1277], ["N", 0.8333, 0.5, 0.1277], ["N", 0.0, 0.8333, 0.1277], ["N", 1.0, 0.3333, 0.1277], ["Ga", 0.1667, 0.6667, 0.1705], ["Ga", 0.3333, 1.0, 0.1705], ["Ga", 0.1667, 0.1667, 0.1705], ["Ga", 0.3333, 0.5, 0.1705], ["Ga", 0.5, 0.8333, 0.1705], ["Ga", 0.5, 0.3333, 0.1705], ["Ga", 0.6667, 0.6667, 0.1705], ["Ga", 0.8333, 1.0, 0.1705], ["Ga", 0.6667, 0.1667, 0.1705], ["Ga", 0.8333, 0.5, 0.1705], ["Ga", 0.0, 0.8333, 0.1705], ["Ga", 1.0, 0.3333, 0.1705], ["N", 0.0, 0.5, 0.1845], ["N", 0.1667, 0.8333, 0.1845], ["N", 0.0, 0.0, 0.1845], ["N", 0.1667, 0.3333, 0.1845], ["N", 0.3333, 0.6667, 0.1845], ["N", 0.3333, 0.1667, 0.1845], ["N", 0.5, 0.5, 0.1845], ["N", 0.6667, 0.8333, 0.1845], ["N", 0.5, 0.0, 0.1845], ["N", 0.6667, 0.3333, 0.1845], ["N", 0.8333, 0.6667, 0.1845], ["N", 0.8333, 0.1667, 0.1845], ["Ga", 0.0, 0.5, 0.2273], ["Ga", 0.1667, 0.8333, 0.2273], ["Ga", 0.0, 0.0, 0.2273], ["Ga", 0.1667, 0.3333, 0.2273], ["Ga", 0.3333, 0.6667, 0.2273], ["Ga", 0.3333, 0.1667, 0.2273], ["Ga", 0.5, 0.5, 0.2273], ["Ga", 0.6667, 0.8333, 0.2273], ["Ga", 0.5, 0.0, 0.2273], ["Ga", 0.6667, 0.3333, 0.2273], ["Ga", 0.8333, 0.6667, 0.2273], ["Ga", 0.8333, 0.1667, 0.2273], ["N", 0.1667, 0.6667, 0.2413], ["N", 0.3333, 1.0, 0.2413], ["N", 0.1667, 0.1667, 0.2413], ["N", 0.3333, 0.5, 0.2413], ["N", 0.5, 0.8333, 0.2413], ["N", 0.5, 0.3333, 0.2413], ["N", 0.6667, 0.6667, 0.2413], ["N", 0.8333, 1.0, 0.2413], ["N", 0.6667, 0.1667, 0.2413], ["N", 0.8333, 0.5, 0.2413], ["N", 0.0, 0.8333, 0.2413], ["N", 1.0, 0.3333, 0.2413], ["H", 0.3333, 1.0, 0.2637], ["H", 0.1667, 0.1667, 0.2637], ["H", 0.3333, 0.5, 0.2637], ["H", 0.5, 0.8333, 0.2637], ["H", 0.6667, 0.6667, 0.2637], ["H", 0.6667, 0.1667, 0.2637], ["H", 0.8333, 0.5, 0.2637], ["H", 0.0, 0.8333, 0.2637], ["H", 1.0, 0.3333, 0.2637], ["O", 0.839, 0.3334, 0.9148], ["O", 0.2622, 0.3508, 0.8593], ["O", 0.0013, 0.5518, 0.653], ["O", 0.5916, 0.0775, 0.7424], ["Ta", 0.6925, 0.6832, 0.9404], ["O", 0.0481, 0.0377, 0.8257], ["O", 0.7489, 0.6248, 0.7606], ["O", 0.1707, 0.1259, 0.7659], ["Ta", 0.8077, 0.4573, 0.9358], ["Ta", 0.3361, 0.0116, 0.6761], ["Ta", 0.629, 0.0239, 0.9286], ["O", 0.8075, 0.7726, 0.9078], ["O", 0.0522, 0.3635, 0.7055], ["Be", 0.2926, 0.1192, 0.782], ["Ta", 0.5448, 0.723, 0.8797], ["O", 0.4201, 0.9953, 0.8555], ["O", 0.0668, 0.4826, 0.7589], ["O", 0.1029, 0.4831, 0.8294], ["O", 0.1582, 0.3149, 0.6525], ["O", 0.3581, 0.6261, 0.867], ["O", 0.9873, 0.8397, 0.698], ["O", 0.8206, 0.1536, 0.9556], ["O", 0.6994, 0.1933, 0.8532], ["O", 0.9196, 0.5497, 0.8004], ["Ta", 0.9824, 0.4191, 0.7939], ["O", 0.958, 0.6248, 0.9098], ["O", 0.7545, 0.4497, 0.8645], ["O", 0.2624, 0.7884, 0.9045], ["O", 0.2053, 0.7957, 0.8237], ["O", 0.3452, 0.3334, 0.9125], ["O", 0.8158, 0.6376, 0.962], ["O", 0.6934, 0.7288, 0.8087], ["Ta", 0.0214, 0.2138, 0.6804], ["O", 0.4863, 0.03, 0.6547], ["O", 0.3811, 0.149, 0.7062], ["O", 0.6759, 0.8983, 0.8629], ["O", 0.5188, 0.0799, 0.909], ["O", 0.1058, 0.299, 0.9569], ["O", 0.2687, 0.0362, 0.8097], ["Ta", 0.3902, 0.9396, 0.8129], ["O", 0.6404, 0.6276, 0.8661], ["O", 0.8811, 0.0345, 0.7032], ["Ta", 0.6093, 0.3034, 0.8413], ["Ta", 0.6781, 0.8786, 0.7952], ["O", 0.8734, 0.1944, 0.6557], ["O", 0.6946, 0.8267, 0.9617], ["O", 0.1594, 0.9334, 0.869], ["O", 0.8493, 0.9698, 0.7704], ["O", 0.7939, 0.2795, 0.7855], ["O", 0.9097, 0.7216, 0.8455], ["O", 0.0365, 0.2705, 0.7929], ["Ta", 0.0969, 0.8877, 0.8295], ["O", 0.1699, 0.8374, 0.6571], ["O", 0.0542, 0.0201, 0.961], ["Ta", 0.8086, 0.629, 0.8808], ["O", 0.683, 0.3351, 0.9632], ["O", 0.1712, 0.2012, 0.7054], ["O", 0.8008, 0.0947, 0.9029], ["Ta", 0.1669, 0.4427, 0.8645], ["O", 0.5399, 0.1568, 0.8078], ["Be", 0.4437, 0.4626, 0.9298], ["Ta", 0.7991, 0.1042, 0.8582], ["O", 0.5318, 0.9849, 0.9635], ["O", 0.2903, 0.1214, 0.6517], ["O", 0.3845, 0.7013, 0.6516], ["O", 0.6851, 0.5036, 0.9153], ["O", 0.3429, 0.5404, 0.6996], ["O", 0.693, 0.6941, 0.702], ["Ta", 0.9805, 0.6837, 0.6751], ["O", 0.3226, 0.2454, 0.967], ["O", 0.1128, 0.4554, 0.9057], ["O", 0.5232, 0.5164, 0.96], ["O", 0.816, 0.0527, 0.8186], ["O", 0.6524, 0.4442, 0.8128], ["O", 0.5273, 0.8836, 0.8156], ["Ta", 0.4456, 0.8663, 0.7353], ["O", 0.2779, 0.3919, 0.7503], ["O", 0.2734, 0.6418, 0.9579], ["O", 0.8547, 0.7008, 0.6514], ["O", 0.5183, 0.5388, 0.6541], ["Ta", 0.849, 0.8796, 0.683], ["O", 0.3746, 0.916, 0.7725], ["Ta", 0.497, 0.6723, 0.6771], ["O", 0.5714, 0.8283, 0.762], ["Ta", 0.1914, 0.1587, 0.9366], ["O", 0.5329, 0.8241, 0.7043], ["O", 0.9803, 0.2602, 0.8635], ["O", 0.0585, 0.1675, 0.9093], ["Ta", 0.8092, 0.6393, 0.8003], ["O", 0.5196, 0.6123, 0.915], ["Ta", 0.6908, 0.5386, 0.7243], ["Ta", 0.3216, 0.2517, 0.73], ["O", 0.9849, 0.5076, 0.9593], ["O", 0.9761, 0.8122, 0.7942], ["Ta", 0.2097, 0.4882, 0.7303], ["O", 0.3261, 0.8925, 0.7086], ["O", 0.1478, 0.7975, 0.9592], ["O", 0.4961, 0.4217, 0.72], ["O", 0.4577, 0.2753, 0.8629], ["Be", 0.3591, 0.3197, 0.8787], ["Ta", 0.1452, 0.6641, 0.9352], ["Ta", 0.0116, 0.0948, 0.79], ["O", 0.4245, 0.2105, 0.7636], ["Ta", 0.3261, 0.9695, 0.8907], ["O", 0.85, 0.5579, 0.7029], ["Ta", 0.9729, 0.2631, 0.9246], ["Ta", 0.614, 0.2192, 0.7662], ["O", 0.6858, 0.8318, 0.6554], ["O", 0.5512, 0.8493, 0.9119], ["O", 0.9789, 0.0093, 0.6542], ["O", 0.6877, 0.3729, 0.7417], ["O", 0.2639, 0.0574, 0.9184], ["O", 0.3025, 0.6781, 0.7416]]}, "structure_after_r2scan": {"lattice_angstrom": [[9.567, 5.524, 0.0], [-9.567, 5.524, 0.0], [0.0, 0.0, 45.699]], "sites_fractional": [["Ga", 0.0056, 0.5055, 0.6144], ["Ga", 0.1705, 0.8367, 0.6147], ["Ga", 0.003, 0.0051, 0.6144], ["Ga", 0.1695, 0.3357, 0.6137], ["Ga", 0.3405, 0.6719, 0.6133], ["Ga", 0.3281, 0.1638, 0.6137], ["Ga", 0.5026, 0.5059, 0.6152], ["Ga", 0.6724, 0.8386, 0.6148], ["Ga", 0.5011, 0.0032, 0.6149], ["Ga", 0.6677, 0.3353, 0.6076], ["Ga", 0.8342, 0.6724, 0.6112], ["Ga", 0.8422, 0.1727, 0.6166], ["N", 0.1723, 0.6716, 0.6003], ["N", 0.3354, 0.0003, 0.5993], ["N", 0.1666, 0.1687, 0.5989], ["N", 0.3359, 0.5022, 0.5998], ["N", 0.5078, 0.8419, 0.6], ["N", 0.4991, 0.3347, 0.6011], ["N", 0.6681, 0.6705, 0.5991], ["N", 0.8361, 0.0054, 0.6002], ["N", 0.6718, 0.1694, 0.6013], ["N", 0.8352, 0.5033, 0.5998], ["N", 0.0054, 0.8385, 0.5999], ["N", 0.003, 0.3398, 0.6002], ["Ga", 0.168, 0.6679, 0.5575], ["Ga", 0.3333, 0.9993, 0.5572], ["Ga", 0.1659, 0.1666, 0.557], ["Ga", 0.3332, 0.5, 0.5574], ["Ga", 0.5016, 0.8348, 0.5575], ["Ga", 0.4978, 0.3336, 0.557], ["Ga", 0.6662, 0.6675, 0.557], ["Ga", 0.8335, 0.0005, 0.5578], ["Ga", 0.6676, 0.1647, 0.5573], ["Ga", 0.8353, 0.5017, 0.5564], ["Ga", 0.0021, 0.8355, 0.5572], ["Ga", 0.0004, 0.3339, 0.5577], ["N", 0.0, 0.5, 0.5431], ["N", 0.1667, 0.8333, 0.5431], ["N", 0.0, 0.0, 0.5431], ["N", 0.1667, 0.3333, 0.5431], ["N", 0.3333, 0.6667, 0.5431], ["N", 0.3333, 0.1667, 0.5431], ["N", 0.5, 0.5, 0.5431], ["N", 0.6667, 0.8333, 0.5431], ["N", 0.5, 0.0, 0.5431], ["N", 0.6667, 0.3333, 0.5431], ["N", 0.8333, 0.6667, 0.5431], ["N", 0.8333, 0.1667, 0.5431], ["Ga", 0.0, 0.5, 0.5003], ["Ga", 0.1667, 0.8333, 0.5003], ["Ga", 0.0, 0.0, 0.5003], ["Ga", 0.1667, 0.3333, 0.5003], ["Ga", 0.3333, 0.6667, 0.5003], ["Ga", 0.3333, 0.1667, 0.5003], ["Ga", 0.5, 0.5, 0.5003], ["Ga", 0.6667, 0.8333, 0.5003], ["Ga", 0.5, 0.0, 0.5003], ["Ga", 0.6667, 0.3333, 0.5003], ["Ga", 0.8333, 0.6667, 0.5003], ["Ga", 0.8333, 0.1667, 0.5003], ["N", 0.1667, 0.6667, 0.4863], ["N", 0.3333, 1.0, 0.4863], ["N", 0.1667, 0.1667, 0.4863], ["N", 0.3333, 0.5, 0.4863], ["N", 0.5, 0.8333, 0.4863], ["N", 0.5, 0.3333, 0.4863], ["N", 0.6667, 0.6667, 0.4863], ["N", 0.8333, 1.0, 0.4863], ["N", 0.6667, 0.1667, 0.4863], ["N", 0.8333, 0.5, 0.4863], ["N", 0.0, 0.8333, 0.4863], ["N", 1.0, 0.3333, 0.4863], ["Ga", 0.1667, 0.6667, 0.4435], ["Ga", 0.3333, 1.0, 0.4435], ["Ga", 0.1667, 0.1667, 0.4435], ["Ga", 0.3333, 0.5, 0.4435], ["Ga", 0.5, 0.8333, 0.4435], ["Ga", 0.5, 0.3333, 0.4435], ["Ga", 0.6667, 0.6667, 0.4435], ["Ga", 0.8333, 1.0, 0.4435], ["Ga", 0.6667, 0.1667, 0.4435], ["Ga", 0.8333, 0.5, 0.4435], ["Ga", 0.0, 0.8333, 0.4435], ["Ga", 1.0, 0.3333, 0.4435], ["N", 0.0, 0.5, 0.4295], ["N", 0.1667, 0.8333, 0.4295], ["N", 0.0, 0.0, 0.4295], ["N", 0.1667, 0.3333, 0.4295], ["N", 0.3333, 0.6667, 0.4295], ["N", 0.3333, 0.1667, 0.4295], ["N", 0.5, 0.5, 0.4295], ["N", 0.6667, 0.8333, 0.4295], ["N", 0.5, 0.0, 0.4295], ["N", 0.6667, 0.3333, 0.4295], ["N", 0.8333, 0.6667, 0.4295], ["N", 0.8333, 0.1667, 0.4295], ["Ga", 0.0, 0.5, 0.3866], ["Ga", 0.1667, 0.8333, 0.3866], ["Ga", 0.0, 0.0, 0.3866], ["Ga", 0.1667, 0.3333, 0.3866], ["Ga", 0.3333, 0.6667, 0.3866], ["Ga", 0.3333, 0.1667, 0.3866], ["Ga", 0.5, 0.5, 0.3866], ["Ga", 0.6667, 0.8333, 0.3866], ["Ga", 0.5, 0.0, 0.3866], ["Ga", 0.6667, 0.3333, 0.3866], ["Ga", 0.8333, 0.6667, 0.3866], ["Ga", 0.8333, 0.1667, 0.3866], ["N", 0.1667, 0.6667, 0.3726], ["N", 0.3333, 1.0, 0.3726], ["N", 0.1667, 0.1667, 0.3726], ["N", 0.3333, 0.5, 0.3726], ["N", 0.5, 0.8333, 0.3726], ["N", 0.5, 0.3333, 0.3726], ["N", 0.6667, 0.6667, 0.3726], ["N", 0.8333, 1.0, 0.3726], ["N", 0.6667, 0.1667, 0.3726], ["N", 0.8333, 0.5, 0.3726], ["N", 0.0, 0.8333, 0.3726], ["N", 1.0, 0.3333, 0.3726], ["H", 0.3333, 1.0, 0.3503], ["H", 0.1667, 0.1667, 0.3503], ["H", 0.3333, 0.5, 0.3503], ["H", 0.5, 0.8333, 0.3503], ["H", 0.6667, 0.6667, 0.3503], ["H", 0.6667, 0.1667, 0.3503], ["H", 0.8333, 0.5, 0.3503], ["H", 0.0, 0.8333, 0.3503], ["H", 1.0, 0.3333, 0.3503], ["Ga", 0.9968, 0.4979, 0.0009], ["Ga", 0.1624, 0.8295, 0.9993], ["Ga", 0.0012, 0.9988, 0.9993], ["Ga", 0.1586, 0.3252, 0.9974], ["Ga", 0.3261, 0.6602, 0.998], ["Ga", 0.3297, 0.1706, 0.002], ["Ga", 0.4968, 0.4926, 0.9996], ["Ga", 0.6653, 0.8304, 0.0015], ["Ga", 0.4993, 0.9956, 0.0014], ["Ga", 0.6639, 0.3284, 0.0028], ["Ga", 0.8305, 0.661, 0.0025], ["Ga", 0.8286, 0.1623, 0.9973], ["N", 0.1641, 0.6644, 0.0142], ["N", 0.3303, 0.9989, 0.0124], ["N", 0.1603, 0.1654, 0.0155], ["N", 0.3273, 0.4935, 0.0117], ["N", 0.4939, 0.8236, 0.0139], ["N", 0.5004, 0.332, 0.0156], ["N", 0.6631, 0.6619, 0.0149], ["N", 0.8335, 0.9997, 0.0131], ["N", 0.6662, 0.1619, 0.0147], ["N", 0.8324, 0.4965, 0.0155], ["N", 0.9979, 0.8307, 0.0138], ["N", 0.9947, 0.3296, 0.0127], ["Ga", 0.1667, 0.6665, 0.0566], ["Ga", 0.3327, 0.9999, 0.0563], ["Ga", 0.1652, 0.1671, 0.0571], ["Ga", 0.3319, 0.4987, 0.0555], ["Ga", 0.4987, 0.831, 0.0566], ["Ga", 0.5003, 0.3339, 0.0575], ["Ga", 0.6658, 0.6658, 0.057], ["Ga", 0.8343, 0.001, 0.0561], ["Ga", 0.6677, 0.1661, 0.057], ["Ga", 0.8338, 0.4998, 0.0576], ["Ga", 0.0002, 0.8338, 0.0566], ["Ga", 0.9992, 0.3322, 0.0559], ["N", 0.0, 0.5, 0.0708], ["N", 0.1667, 0.8333, 0.0708], ["N", 0.0, 0.0, 0.0708], ["N", 0.1667, 0.3333, 0.0708], ["N", 0.3333, 0.6667, 0.0708], ["N", 0.3333, 0.1667, 0.0708], ["N", 0.5, 0.5, 0.0708], ["N", 0.6667, 0.8333, 0.0708], ["N", 0.5, 0.0, 0.0708], ["N", 0.6667, 0.3333, 0.0708], ["N", 0.8333, 0.6667, 0.0708], ["N", 0.8333, 0.1667, 0.0708], ["Ga", 0.0, 0.5, 0.1137], ["Ga", 0.1667, 0.8333, 0.1137], ["Ga", 0.0, 0.0, 0.1137], ["Ga", 0.1667, 0.3333, 0.1137], ["Ga", 0.3333, 0.6667, 0.1137], ["Ga", 0.3333, 0.1667, 0.1137], ["Ga", 0.5, 0.5, 0.1137], ["Ga", 0.6667, 0.8333, 0.1137], ["Ga", 0.5, 0.0, 0.1137], ["Ga", 0.6667, 0.3333, 0.1137], ["Ga", 0.8333, 0.6667, 0.1137], ["Ga", 0.8333, 0.1667, 0.1137], ["N", 0.1667, 0.6667, 0.1277], ["N", 0.3333, 1.0, 0.1277], ["N", 0.1667, 0.1667, 0.1277], ["N", 0.3333, 0.5, 0.1277], ["N", 0.5, 0.8333, 0.1277], ["N", 0.5, 0.3333, 0.1277], ["N", 0.6667, 0.6667, 0.1277], ["N", 0.8333, 1.0, 0.1277], ["N", 0.6667, 0.1667, 0.1277], ["N", 0.8333, 0.5, 0.1277], ["N", 0.0, 0.8333, 0.1277], ["N", 1.0, 0.3333, 0.1277], ["Ga", 0.1667, 0.6667, 0.1705], ["Ga", 0.3333, 1.0, 0.1705], ["Ga", 0.1667, 0.1667, 0.1705], ["Ga", 0.3333, 0.5, 0.1705], ["Ga", 0.5, 0.8333, 0.1705], ["Ga", 0.5, 0.3333, 0.1705], ["Ga", 0.6667, 0.6667, 0.1705], ["Ga", 0.8333, 1.0, 0.1705], ["Ga", 0.6667, 0.1667, 0.1705], ["Ga", 0.8333, 0.5, 0.1705], ["Ga", 0.0, 0.8333, 0.1705], ["Ga", 1.0, 0.3333, 0.1705], ["N", 0.0, 0.5, 0.1845], ["N", 0.1667, 0.8333, 0.1845], ["N", 0.0, 0.0, 0.1845], ["N", 0.1667, 0.3333, 0.1845], ["N", 0.3333, 0.6667, 0.1845], ["N", 0.3333, 0.1667, 0.1845], ["N", 0.5, 0.5, 0.1845], ["N", 0.6667, 0.8333, 0.1845], ["N", 0.5, 0.0, 0.1845], ["N", 0.6667, 0.3333, 0.1845], ["N", 0.8333, 0.6667, 0.1845], ["N", 0.8333, 0.1667, 0.1845], ["Ga", 0.0, 0.5, 0.2273], ["Ga", 0.1667, 0.8333, 0.2273], ["Ga", 0.0, 0.0, 0.2273], ["Ga", 0.1667, 0.3333, 0.2273], ["Ga", 0.3333, 0.6667, 0.2273], ["Ga", 0.3333, 0.1667, 0.2273], ["Ga", 0.5, 0.5, 0.2273], ["Ga", 0.6667, 0.8333, 0.2273], ["Ga", 0.5, 0.0, 0.2273], ["Ga", 0.6667, 0.3333, 0.2273], ["Ga", 0.8333, 0.6667, 0.2273], ["Ga", 0.8333, 0.1667, 0.2273], ["N", 0.1667, 0.6667, 0.2413], ["N", 0.3333, 1.0, 0.2413], ["N", 0.1667, 0.1667, 0.2413], ["N", 0.3333, 0.5, 0.2413], ["N", 0.5, 0.8333, 0.2413], ["N", 0.5, 0.3333, 0.2413], ["N", 0.6667, 0.6667, 0.2413], ["N", 0.8333, 1.0, 0.2413], ["N", 0.6667, 0.1667, 0.2413], ["N", 0.8333, 0.5, 0.2413], ["N", 0.0, 0.8333, 0.2413], ["N", 1.0, 0.3333, 0.2413], ["H", 0.3333, 1.0, 0.2637], ["H", 0.1667, 0.1667, 0.2637], ["H", 0.3333, 0.5, 0.2637], ["H", 0.5, 0.8333, 0.2637], ["H", 0.6667, 0.6667, 0.2637], ["H", 0.6667, 0.1667, 0.2637], ["H", 0.8333, 0.5, 0.2637], ["H", 0.0, 0.8333, 0.2637], ["H", 1.0, 0.3333, 0.2637], ["O", 0.8388, 0.3311, 0.9151], ["O", 0.2638, 0.3499, 0.8586], ["O", 0.0007, 0.5496, 0.6528], ["O", 0.5967, 0.0776, 0.7405], ["Ta", 0.6939, 0.6822, 0.9403], ["O", 0.0513, 0.0327, 0.826], ["O", 0.7501, 0.6219, 0.7607], ["O", 0.1725, 0.1229, 0.7662], ["Ta", 0.8077, 0.4555, 0.936], ["Ta", 0.3357, 0.0077, 0.6763], ["Ta", 0.6314, 0.0239, 0.9286], ["O", 0.8076, 0.77, 0.9075], ["O", 0.0537, 0.3654, 0.7055], ["Be", 0.2944, 0.116, 0.782], ["Ta", 0.5499, 0.7222, 0.8794], ["O", 0.422, 0.9959, 0.8554], ["O", 0.0697, 0.4833, 0.759], ["O", 0.1058, 0.4825, 0.8293], ["O", 0.1578, 0.3131, 0.6529], ["O", 0.362, 0.6254, 0.8672], ["O", 0.9867, 0.8359, 0.6979], ["O", 0.8224, 0.1528, 0.9558], ["O", 0.7042, 0.1917, 0.8525], ["O", 0.9189, 0.5439, 0.8004], ["Ta", 0.9844, 0.416, 0.7939], ["O", 0.9579, 0.6213, 0.9095], ["O", 0.7547, 0.4463, 0.8647], ["O", 0.2638, 0.786, 0.9045], ["O", 0.2103, 0.7926, 0.823], ["O", 0.3447, 0.3335, 0.9122], ["O", 0.816, 0.6349, 0.962], ["O", 0.6958, 0.7256, 0.8088], ["Ta", 0.0213, 0.2143, 0.681], ["O", 0.4857, 0.0263, 0.6547], ["O", 0.3778, 0.1444, 0.7063], ["O", 0.6839, 0.8968, 0.8626], ["O", 0.5193, 0.0774, 0.909], ["O", 0.1087, 0.3002, 0.9569], ["O", 0.2707, 0.0317, 0.8094], ["Ta", 0.3951, 0.9381, 0.813], ["O", 0.6431, 0.6251, 0.8659], ["O", 0.8806, 0.0331, 0.703], ["Ta", 0.6099, 0.3003, 0.8415], ["Ta", 0.684, 0.8775, 0.7955], ["O", 0.8738, 0.1938, 0.6559], ["O", 0.6965, 0.8256, 0.9617], ["O", 0.1582, 0.9236, 0.8689], ["O", 0.854, 0.9675, 0.7705], ["O", 0.7958, 0.2747, 0.7849], ["O", 0.9106, 0.7156, 0.845], ["O", 0.0413, 0.2696, 0.7927], ["Ta", 0.0992, 0.8823, 0.8292], ["O", 0.1686, 0.8354, 0.6569], ["O", 0.0543, 0.0189, 0.9607], ["Ta", 0.8116, 0.6264, 0.8808], ["O", 0.6831, 0.3333, 0.9633], ["O", 0.1702, 0.201, 0.7058], ["O", 0.8026, 0.0959, 0.9028], ["Ta", 0.1713, 0.4442, 0.8643], ["O", 0.5422, 0.1551, 0.8076], ["Be", 0.4454, 0.4616, 0.9296], ["Ta", 0.8045, 0.1035, 0.8584], ["O", 0.532, 0.9828, 0.9633], ["O", 0.2928, 0.1196, 0.6517], ["O", 0.3867, 0.6971, 0.6517], ["O", 0.6857, 0.502, 0.9152], ["O", 0.3436, 0.5366, 0.6997], ["O", 0.6922, 0.6895, 0.7016], ["Ta", 0.9791, 0.6797, 0.6754], ["O", 0.3251, 0.2423, 0.9664], ["O", 0.1147, 0.4553, 0.9056], ["O", 0.5241, 0.5151, 0.9599], ["O", 0.8237, 0.0524, 0.8185], ["O", 0.6532, 0.4396, 0.8128], ["O", 0.5332, 0.8837, 0.816], ["Ta", 0.4525, 0.8663, 0.7352], ["O", 0.2813, 0.391, 0.7508], ["O", 0.2762, 0.6407, 0.958], ["O", 0.8539, 0.697, 0.6516], ["O", 0.5195, 0.5332, 0.6542], ["Ta", 0.8481, 0.877, 0.6831], ["O", 0.384, 0.9171, 0.7723], ["Ta", 0.4983, 0.6666, 0.6775], ["O", 0.5775, 0.8303, 0.7623], ["Ta", 0.1918, 0.1573, 0.9364], ["O", 0.5371, 0.82, 0.7042], ["O", 0.9841, 0.2605, 0.8635], ["O", 0.058, 0.1661, 0.9093], ["Ta", 0.8109, 0.636, 0.8006], ["O", 0.5219, 0.6111, 0.9147], ["Ta", 0.6904, 0.5341, 0.7247], ["Ta", 0.3211, 0.2485, 0.7305], ["O", 0.9864, 0.506, 0.9592], ["O", 0.9793, 0.8065, 0.7938], ["Ta", 0.2122, 0.4865, 0.731], ["O", 0.3303, 0.8889, 0.7082], ["O", 0.1493, 0.7959, 0.9591], ["O", 0.4957, 0.4172, 0.7198], ["O", 0.4581, 0.2737, 0.863], ["Be", 0.3599, 0.3191, 0.8784], ["Ta", 0.1484, 0.6626, 0.9354], ["Ta", 0.0139, 0.0926, 0.7907], ["O", 0.4252, 0.2061, 0.7634], ["Ta", 0.327, 0.9672, 0.8907], ["O", 0.8466, 0.5517, 0.7025], ["Ta", 0.9751, 0.2641, 0.9247], ["Ta", 0.6151, 0.2132, 0.766], ["O", 0.6865, 0.8288, 0.6552], ["O", 0.5572, 0.8506, 0.9115], ["O", 0.9783, 0.005, 0.6542], ["O", 0.6861, 0.3695, 0.7422], ["O", 0.2625, 0.0555, 0.9176], ["O", 0.3099, 0.6769, 0.7418]]}, "definitions": "The barrier for holes is the channel's valence edge less the insulator's, and that for electrons is the insulator's conduction edge less the channel's. By our own rule, the glass's valence edge passes over one filled level for every 20 anions, which in oxides usually puts it 0.2 to 0.7 eV under the highest, and with nitrogen can put it further. Its conduction edge passes over up to as many empty levels that are spread over fewer than ten atoms.", "run_times": ["r²SCAN and HSE06 on the channel's crystal (4 atoms): 11 s on 16 vCPUs (Intel Xeon).", "melt, quench and vibrations of the glass with PET-MAD, 6 runs (97 atoms): 1,395 to 1,918 s each on 4 vCPUs (AMD EPYC).", "r²SCAN relaxation of the glass in the DFT code, 6 runs (97 atoms): 263 to 558 s each on 16 vCPUs (AMD EPYC, Intel Xeon).", "levels of the glass in the DFT code, once with HSE06 and twice with dielectric-dependent PBE0, 6 runs (97 atoms): 185 to 330 s each on 16 vCPUs (AMD EPYC).", "melt and quench of the insulator on the channel with PET-MAD, 10 runs (281 atoms): 1,075 to 1,841 s each on 16 vCPUs (AMD EPYC).", "r²SCAN relaxation of the stack in the DFT code, 10 runs (371 atoms): 356 to 1,646 s each on 16 vCPUs (Intel Xeon)."]}